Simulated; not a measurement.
{"step": "Al(C2H5)2* + ScCl3* → Al(C2H5)2Cl* + ScCl2*", "face": "Al₃Sc(111)", "about": "Part of a network of reactions for the thermal atomic layer deposition of Al3Sc on itself. The slab was cut from the crystal at rev-vdW-DF2's lattice (a = 4.094 Å), and is 7.3 Å thick, with its lowest 50% of atoms held and Al and Sc outermost. In rev-vdW-DF2 it had the lowest surface energy of 9 endings of 5 low-index faces that aren't polar, each in its smallest cell, at chemical potentials midway between those of the film's equilibria with its two neighbouring solids. In rev-vdW-DF2's tests of this slab with Cl, CO and an adatom, a finer k-mesh than the energies' moved an energy of adsorption by up to 0.03 eV (2.3%), a wider cell (where the site was the same) by 0.04 eV (2.8%), and more held layers by 0.11 eV (7.6%), where the percentages are of those energies' mean size.", "method": "Plane-wave PAW DFT in our DFT code. rev-vdW-DF2 made the structures and vibrations, from starts that learned potentials proposed, and r²SCAN+rVV10, optB88-vdW and RPBE are single points on those structures. optB88-vdW is close kin to rev-vdW-DF2, so their agreement shows little, and RPBE has no dispersion, so it binds large fragments too weakly. A star marks what is adsorbed. Each fragment is alone in its cell on a clean face, where a film that grows is crowded and rough. Energies are electronic, with no zero-point energy unless they say so. The slab is Al48Sc16, with its lowest 32 atoms held, in a cell of 1.16 nm² by 25 Å, with a dipole correction. Its k-mesh is 2×2 shifted for structures and 3×3 shifted for energies, which are extrapolated from a Gaussian smearing of 0.2 eV. Each energy had a search for lower electronic states. rev-vdW-DF2's also tested for a magnet, and the other methods have spin only where it found one. Wavenumbers are with the slab held still, so by the reduced mass the stretch of a bond to one of its atoms is too low, by up to about half where that atom is much the lighter. Reactants and products are each at their lowest found, and apart, from runs that aren't among those timed here. For a metal complex that any cycle doses, a whole silane, H2, O2, O3 and N2O, that is only among the forms in which it lands from the gas. Atoms count as bonded within 1.22 times the sum of their covalent radii plus 0.1 Å, and hollows of different stacking aren't told apart.", "search": "The learned potential PET-MAD began 18 scans and 40 guesses with the bonds half made, and refined the lowest, which it also tried at 24 other places. Another learned potential climbed from 32 copies of the lowest tops. DFT tried 2 of the lowest paths, and a lower one may exist. Moves between sites and conformers are taken to be faster than the step. One calculator jumped between all these structures, which is the likely cause of any warning on its trajectory's energy.", "known_errors": ["Against 15 barriers of small molecules on Ru, Rh, Ir and NiAl, derived from measurements (three are those of functionals that match molecular beams, one of them RPBE), the mean absolute error was 0.41 eV (46% of the mean size) in rev-vdW-DF2, 0.50 (55%) in r²SCAN+rVV10, 0.35 (39%) in optB88-vdW and 0.16 (18%) in RPBE. On average rev-vdW-DF2 put the 7 from the gas 0.56 eV (77%) too low, the 5 splittings on the surface 0.29 eV (31%) too low and the 3 recombinations 0.28 eV (22%) too high. In rev-vdW-DF2, 29 differences between them of over 0.2 eV (0.87 on average) were 58% off, and 86% had the right sign. So rev-vdW-DF2 missed our pass mark (0.2 eV and 25%, with differences under 50% off and 85% right in sign). RPBE met it. Trends between faces are barely tested. No measured case had a halogen, a precursor or a large ligand, or was on Mo or a silicide.", "In all 26 whole reactions that were checked against tabulated enthalpies (of metal halides, carbonyls and RuO₄), all four methods put the way from the gaseous precursor to the film too far uphill, by a mean 1.6 to 1.9 eV a molecule (47% to 57% of the mean size). Their spread doesn't show this error, and how it's shared among the steps is unknown.", "A random 162 steps were searched again on PET-MAD alone, about three times as hard and from another seed. In rev-vdW-DF2 its top was over 0.1 eV lower (about 14% of a typical barrier) in 24, and that much higher in 11. Only 10 of the lower ones were converged saddles that lead to the products, and those were at most 0.5 eV lower.", "As a test of the program alone, VASP made r²SCAN+rVV10 single points on the same structures for 1099 steps of smaller fragments without spin. Its barriers differed from our DFT code's by a mean 0.004 eV (0.6% of their mean size), and by at most 0.03."], "outcome": "On the lowest proposed path DFT couldn't converge this step's saddle, so the barrier is only an estimate, which may be too high or too low. The top is no stationary point: DFT relaxed it with its reacting coordinates held where PET-MAD's path was highest, and with springs on any other bond within the adsorbate that was about to part. ", "reaction_energy_eV": {"rev-vdW-DF2": 0.72, "r²SCAN+rVV10": 0.77, "optB88-vdW": 0.71, "RPBE": 0.77, "range": "0.06 eV, 8% of their mean size (0.06 eV without RPBE)", "signs": "agree"}, "in_rev-vdW-DF2": {"apart": {"Al(C2H5)2*": "Al to 2 Al and 1 Sc; C to 1 Sc; H to 1 Sc", "ScCl3*": "Sc to 3 Al; Cl to 1 Sc (×3)", "Al(C2H5)2Cl*": "Al to 2 Al and 1 Sc; Cl to 1 Sc", "ScCl2*": "Sc to 3 Al and 2 Sc; Cl to 1 Sc (×2)"}, "at_the_top": {"bonds_to_the_slab_Å": {"Al1–Al(s)": [2.78, 3.05], "Al1–Sc(s)": [3.16], "Sc16–Al(s)": [2.77, 2.86, 2.87], "Sc16–Sc(s)": [3.61, 3.69], "Cl17–Sc(s)": [2.65], "Cl18–Sc(s)": [2.64], "Cl19–Sc(s)": [2.77]}, "own_bonds_Å": {"Al1–C2": 2.02, "C2–C5": 1.54, "Al1–C9": 1.99, "C9–C12": 1.54, "Sc16–Cl17": 2.46, "Sc16–Cl18": 2.45, "Al1–Cl19": 2.47}, "bader_charge_e": -0.53, "bader_charges_e": {"Al1": 1.77, "C2": -0.68, "C5": 0.04, "C9": -0.65, "C12": 0.03, "Sc16": 1.46, "Cl17": -0.73, "Cl18": -0.73, "Cl19": -0.83}, "work_function_eV": {"clean": 4.43, "with_it": 4.41}, "d_band_centre_of_the_bonded_atoms_when_clean_eV": 1.95, "largest_move_of_a_slab_atom_Å": 0.32}}, "run_times": ["a search for a fragment's poses with the learned potential PET-MAD (79 atoms): 954 s on 16 vCPUs (AMD EPYC).", "a search for a step's saddles with the learned potential PET-MAD (83 atoms): 2,532 s on 16 vCPUs (AMD EPYC).", "rev-vdW-DF2 search for a saddle and its ends in our DFT code, with the learned potential PET-MAD choosing the steps, 2 runs (83 atoms): 222 to 1,159 s each on 16 vCPUs (AMD EPYC, Intel Xeon).", "rev-vdW-DF2 relaxation of a slab in our DFT code (64 atoms): 17 s on 16 vCPUs (AMD EPYC).", "rev-vdW-DF2 single point on a slab in our DFT code, with a search for lower electronic states, 3 runs (64 to 83 atoms): 14 to 332 s each on 16 vCPUs (AMD EPYC, Intel Xeon).", "r²SCAN+rVV10 single point on a slab in our DFT code, with a search for lower electronic states, 2 runs (64 to 83 atoms): 59 to 80 s each on 16 vCPUs (AMD EPYC).", "optB88-vdW single point on a slab in our DFT code, with a search for lower electronic states, 2 runs (64 to 83 atoms): 23 to 48 s each on 16 vCPUs (AMD EPYC).", "RPBE single point on a slab in our DFT code, with a search for lower electronic states, 2 runs (64 to 83 atoms): 12 to 33 s each on 16 vCPUs (AMD EPYC, Intel Xeon).", "searches for saddles and their ends with a learned potential, and not DFT (83 atoms): 13 s on one shared H100.", "rev-vdW-DF2 force constants of an adsorbate by finite differences in our DFT code, 4 runs (83 atoms): 237 to 777 s each on 16 vCPUs (AMD EPYC, Intel Xeon)."]}